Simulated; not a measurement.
{"formula": "C14H20N2O4", "space_group": "C2/c", "property": "refractive index and optical absorption", "method": {"name": "r²SCAN+rVV10 by independent particles, moved to HSE06's gap, without excitons, local fields, phonons or spin–orbit coupling", "program": "dft", "known_error": "In our tests on three crystals of molecules or rare-gas atoms the refractive index was 6 to 9% too high, partly because their relaxed cells are denser than the measured ones."}, "notes": ["Local fields, which are strong in a molecule or a molecular ion, would lower the index most along its bonds, and can halve the birefringence, though they hardly changed a carbonate's.", "The onsets rest on HSE06's gap, which is too narrow in such crystals, and leave out excitons, which lower a real edge and so take back much of that error, or reverse it. In our two tests, that gap lay 0.3 and 0.4 eV above the measured edge of absorption.", "Coordinates of k are in the reciprocal axes of the conventional cell.", "The remaining notes are on the crystal's structure and ground state.", "In a crystal of molecules, the gap in r²SCAN+rVV10 was typically 35 to 45% narrower than by G₀W₀ in our tests."], "caution": "The crystal's structure or ground state is in some doubt; see the notes after the results.", "values": {"refractive_index_at_long_wavelengths": 1.74, "electronic_permittivity": 3.01, "refractive_index_at_589_nm": 1.78, "refractive_index_at_589_nm_by_polarisation": {"at 25° from a": 1.56, "at 15° from c": 1.78, "along b": 1.98}, "birefringence_at_long_wavelengths": 0.362, "birefringence_at_589_nm": 0.416, "abbe_number": 22, "onset_of_direct_absorption_at_1_per_μm_eV": 4.36, "onset_above_band_gap_eV": 0.03, "onset_of_direct_absorption_at_10_per_μm_eV": 4.6, "direct_absorption_at_589_nm_per_μm": 0, "efficiency_of_an_ideal_solar_cell_0.5_μm_thick_by_direct_absorption_percent": 0.0}, "structure": {"cell": {"a": 12.816, "b": 8.856, "c": 11.617, "beta": 99.97}, "sites": [["C", "8f", 0.0582, 0.2144, 0.2815], ["C", "8f", 0.1119, 0.2304, 0.9419], ["C", "8f", 0.1195, 0.0417, 0.7879], ["C", "8f", 0.1232, 0.3901, 0.985], ["C", "8f", 0.1327, 0.191, 0.8269], ["C", "8f", 0.1597, 0.302, 0.7436], ["C", "8f", 0.1777, 0.2474, 0.6248], ["H", "8f", 0.063, 0.0523, 0.4211], ["H", "8f", 0.0702, 0.3089, 0.3426], ["H", "8f", 0.0629, 0.4603, 0.9322], ["H", "8f", 0.1104, 0.2288, 0.2176], ["H", "8f", 0.1147, 0.3949, 0.0766], ["H", "8f", 0.103, 0.2079, 0.5735], ["H", "8f", 0.1359, 0.0135, 0.7021], ["H", "8f", 0.1991, 0.4375, 0.9732], ["H", "8f", 0.2067, 0.3418, 0.5796], ["H", "8f", 0.2339, 0.1539, 0.6312], ["O", "8f", 0.0835, 0.132, 0.0071], ["O", "8f", 0.166, 0.4387, 0.7642], ["N", "8f", 0.086, 0.0741, 0.343]], "relaxed_in": "r²SCAN+rVV10", "starting_structure": "a measured one from the Crystallography Open Database"}, "ground_state": {"method": "r²SCAN+rVV10", "program": "dft", "energy_above_hull_meV_per_atom": 166, "magnetic_order": "none"}, "notes_on_the_results": {"notes": ["Every transition is moved up by 0.99 eV, which makes the least direct gap 4.36 eV, as in HSE06. The band gap in HSE06 is 4.33 eV, and without phonons nothing is absorbed between the two.", "The transition across r²SCAN+rVV10's least direct gap, at a point near k = (0.76, 0.18, 0.12), is weak: its Kane energy 2|p|²/m is 0.08 eV, as a mean over polarisations. The first transition at that point whose mean Kane energy is 1 eV or more lies 0.37 eV higher.", "The polarisations' onsets lie close together: their spread, from where one reaches 1 per μm to where all do, is 0.05 eV.", "Up to 11 eV, the mean ε₂, smoothed by 0.1 eV, has peaks of 4.6 at 4.8 eV, 3.8 at 5.4 eV, 1.4 at 7.3 eV and 2.0 at 8.0 eV.", "The remaining notes are on the crystal's structure and ground state.", "Its volume ends 9% smaller and its cell's a ends 7% shorter than in the measured structure from which it began. The calculation leaves out thermal and zero-point expansion."]}, "run_times": {"this_property": ["HSE06 single point with band energies (80 atoms, 9 k-points, bands at 6 k-points): 57 s on 16 vCPUs (Intel Xeon).", "r²SCAN+rVV10 single point with independent-particle optics (80 atoms, 30 k-points, 282 bands, k·p interpolation between the k-points): 41 s on 16 vCPUs (AMD EPYC).", "r²SCAN+rVV10 single point with independent-particle optics (80 atoms, 30 k-points, 1 k-point for the optics, 106 empty bands): 28 s on 16 vCPUs (AMD EPYC).", "Together these used 34 vCPU-minutes."]}}